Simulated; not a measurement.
{"formula": "TaSi2", "space_group": "P6_422", "property": "Bader charges", "method": {"name": "r²SCAN, with Bader's analysis of the density", "program": "our DFT code", "known_error": "In our tests on over 100 crystals, our DFT code's and VASP's mean charges of an element differed by 0.01 e in the median, and by about 0.3 e at most, in perchlorates, where our DFT code's match a calculation with all the electrons."}, "notes": ["A Bader charge is not an oxidation state: in a salt it's usually smaller, and in an alloy it also counts how the atoms share the space.", "Our own script averages the atoms' charges, and gives any maximum of the density on a bond between two like atoms of a non-metal or metalloid to those atoms.", "Electrons between the atoms, as in an electride, count as an atom's unless the density has a maximum there.", "The values leave out spin–orbit coupling."], "structure": {"cell": {"a": 4.78, "c": 6.555}, "sites": [["Ta", "3c", 0.5, 0, 0], ["Si", "6i", 0.1583, 0.3166, 0]], "relaxed_in": "r²SCAN", "starting_structure": "a measured one from the Crystallography Open Database"}, "values": {"mean_charges_e": {"Ta": 0.95, "Si": -0.48}, "mean_basin_volumes_Å3": {"Ta": 13.8, "Si": 14.7}}, "ground_state": {"method": "r²SCAN", "program": "our DFT code", "energy_above_hull_meV_per_atom": 0, "magnetic_order": "none"}, "run_times": {"this_property": ["Our DFT code, r²SCAN single point with Bader charges (9 atoms, 968 k-points): 38 s on 4 vCPUs (Intel Xeon)."]}}